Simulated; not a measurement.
{"formula": "SrBiO(BO3)", "space_group": "P2_1/c", "property": "dielectric response", "method": {"name": "r²SCAN perturbation theory, at 0 K", "program": "dft", "known_error": "In our tests of r²SCAN on salts of Pb or Bi, without spin–orbit coupling, the static permittivity was typically 17% from the measured one and up to 68% (12 crystals), and no electronic permittivity under 10 was compared with a measurement."}, "notes": ["The indices and the reflectance, at normal incidence, hold well below the gap and above the vibrations, and the polarisability is by Clausius and Mossotti's relation. A single permittivity is a mean over directions, and the single index and the reflectance follow from the mean electronic permittivity. The principal indices are listed lowest first, and the birefringence is their spread.", "Tensors have x along a and y in the plane of a and b, and a Born tensor is that of the atom at its site's listed position, with a row for each direction of the field. An element's sites are numbered in the structure's order.", "The listed frequencies are harmonic, at Γ and transverse, with each degenerate set given once. Stability away from Γ wasn't calculated.", "The remaining notes are on the crystal's structure and ground state.", "With spin–orbit coupling a gap in r²SCAN is usually too narrow, so it needn't be nearer the real one than the gap without."], "values": {"static_permittivity": 15.5, "electronic_permittivity": 3.81, "ionic_permittivity": 11.7, "refractive_index": 1.95, "principal_refractive_indices": [1.892, 1.949, 2.014], "birefringence": 0.122, "reflectance_below_the_gap": 0.104, "electronic_polarisability_Å3_per_formula_unit": 11.6, "static_permittivity_tensor": [[16.4, 0, -3.0], [0, 14.4, 0], [-3.0, 0, 15.8]], "electronic_permittivity_tensor": [[3.92, 0, -0.13], [0, 3.58, 0], [-0.13, 0, 3.93]], "born_charges_e": [{"site": "Sr", "mean": 2.58, "tensor": [[2.42, 0.01, 0.13], [-0.01, 2.8, 0.18], [0.16, 0.15, 2.51]]}, {"site": "Bi", "mean": 3.96, "tensor": [[4.08, -0.09, -0.31], [-0.18, 3.59, 0.11], [-0.31, 0.14, 4.22]]}, {"site": "B", "mean": 2.16, "tensor": [[3.01, 0.87, -0.28], [1.01, 0.68, 0.53], [-0.5, -0.38, 2.77]]}, {"site": "O1", "mean": -2.18, "tensor": [[-2.47, 0.56, -0.53], [0.5, -1.73, -0.36], [-0.51, -0.35, -2.34]]}, {"site": "O2", "mean": -2.17, "tensor": [[-2.0, -0.23, 0.24], [-0.29, -1.79, 0.53], [0.19, 0.45, -2.71]]}, {"site": "O3", "mean": -2.08, "tensor": [[-2.5, -0.9, -0.04], [-0.83, -1.78, 0.28], [0.07, 0.42, -1.96]]}, {"site": "O4", "mean": -2.28, "tensor": [[-2.56, 0.11, 0.79], [-0.02, -1.78, 0.1], [0.91, 0.65, -2.5]]}], "infrared_active_frequencies_cm-1": [62, 73, 85, 104, 105, 120, 131, 139, 144, 149, 173, 197, 199, 202, 215, 216, 223, 234, 268, 290, 305, 314, 321, 432, 447, 500, 509, 582, 588, 588, 595, 723, 724, 890, 895, 1183, 1199, 1243, 1287], "permittivity_that_each_adds": [0.1, 0.08, 0.3, 0.36, 0.8, 0.17, 0.37, 1.18, 0.38, 0.37, 3.31, 0.21, 0.89, 0.43, 0.12, 0.0, 0.92, 0.22, 0.27, 0.0, 0.11, 0.09, 0.0, 0.18, 0.12, 0.31, 0.01, 0.01, 0.01, 0.0, 0.0, 0.06, 0.0, 0.0, 0.0, 0.13, 0.01, 0.19, 0.01], "other_optical_frequencies_cm-1": [59, 76, 77, 88, 93, 100, 105, 132, 147, 165, 168, 170, 173, 179, 189, 196, 207, 209, 221, 233, 234, 240, 252, 281, 314, 339, 442, 442, 537, 539, 575, 580, 588, 609, 755, 758, 900, 901, 1159, 1194, 1236, 1247], "highest_polar_longitudinal_frequency_cm-1": 1337}, "structure": {"cell": {"a": 7.743, "b": 6.599, "c": 11.046, "beta": 134.41}, "sites": [["Sr", "4e", 0.0371, 0.0314, 0.3213], ["Bi", "4e", 0.3077, 0.0168, 0.145], ["B", "4e", 0.4856, 0.2487, 0.4684], ["O", "4e", 0.0184, 0.6431, 0.5949], ["O", "4e", 0.2814, 0.2366, 0.7942], ["O", "4e", 0.2882, 0.7066, 0.4682], ["O", "4e", 0.4568, 0.1866, 0.5716]], "relaxed_in": "r²SCAN", "starting_structure": "a guess, made by putting other elements into another crystal's structure, and relaxing or resizing it with learned potentials"}, "ground_state": {"method": "r²SCAN", "program": "dft", "energy_above_hull_meV_per_atom": 0, "magnetic_order": "none"}, "notes_on_the_results": {"notes": ["Of the 11.7 that the ions add to the mean permittivity, 3.31 comes from the vibration at 173 cm⁻¹ (kinetic energy 70% O, 18% Bi and 11% B) and 1.18 from that at 139 cm⁻¹ (47% O and 41% Sr). The lowest vibration that adds 0.1 or more is at 85 cm⁻¹ (80% Bi and 10% Sr), and adds 0.30. The polar vibrations' mean frequency, weighted by what each adds and taken over inverse squares, is 157 cm⁻¹. That leaves out those under 73 cm⁻¹, which together add only 0.10.", "The lowest optical vibration's kinetic energy is 89% Bi, and the highest one's 74% B and 26% O.", "The structure's symmetry forbids piezoelectricity.", "The remaining notes are on the crystal's structure and ground state.", "Without spin–orbit coupling, a wide gap in r²SCAN of an oxide of Bi is typically within about 10% of the measured edge of absorption."]}, "run_times": {"this_property": ["r²SCAN DFPT Γ-point phonons, permittivity and Born charges with their ground state (28 atoms, 24 k-points, further k-points of its own for the field's response): 71 s on 16 vCPUs (AMD EPYC)."]}}